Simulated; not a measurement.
{"formula": "V2W2Al", "space_group": "C2/m", "property": "electric field gradients and quadrupole couplings", "method": {"name": "r²SCAN", "program": "dft", "known_error": "In our tests on 74 crystals, none a known magnet or with a U, 83 quadrupole couplings lay typically 10% from the measured ones, but small ones can be far off, and in four salts with nearly degenerate d orbitals Fe's Mössbauer splittings were mostly 1.6 to 3 times too large."}, "notes": ["The gradients are for atoms at rest. Vzz is the tensor's principal value of largest size. A coupling is the size of eQVzz/h, for the isotope's tabulated quadrupole moment Q (Stone, IAEA, INDC(NDS)-0833, 2021).", "Spin–orbit coupling is left out, which can move the gradients at and beside W. In our tests it moved some heavy elements' by next to nothing, and Bi's in Bi₂Se₃ by over half.", "We haven't compared a gradient at W with measurement, so the known error doesn't cover it.", "The gradients are those of the magnetic state, whose order, uneven filling of the orbitals or slight distortion can give a site a gradient or an asymmetry that the structure's symmetry forbids. Where it makes a site's atoms differ, the largest is given. An NQR line leaves out the hyperfine field of that order, which would split it."], "caution": "Some of these results are doubtful; see the notes after them.", "structure": {"cell": {"a": 12.879, "b": 4.343, "c": 2.66, "beta": 98.3}, "sites": [["V", "4i", 0.3994, 0, 0.5794], ["W", "4i", 0.1989, 0, 0.798], ["Al", "2a", 0, 0, 0]], "relaxed_in": "r²SCAN", "starting_structure": "a calculated one from the Alexandria database"}, "values": {"sites": {"V": {"Vzz_1e21_V_per_m2": 1.46, "asymmetry": 0.71, "isotope": "51V", "quadrupole_coupling_size_MHz": 1.83, "highest_NQR_line_MHz": 0.372}, "W": {"Vzz_1e21_V_per_m2": 12.8, "asymmetry": 0.03}, "Al": {"Vzz_1e21_V_per_m2": 1.69, "asymmetry": 0.38, "Vzz_axis": "towards a neighbouring Al", "isotope": "27Al", "quadrupole_coupling_size_MHz": 6.0, "highest_NQR_line_MHz": 1.75}}}, "ground_state": {"method": "r²SCAN", "program": "dft", "energy_above_hull_meV_per_atom": 90, "magnetic_order": "antiferromagnetic", "kind_of_order_is_decided_in_this_method": false}, "notes_on_the_results": {"notes": ["By Löwdin's projections, Al's p orbital along the axis of Vzz holds 0.78 electrons, and the two across it 0.95 each on average. These counts move charge from anions to cations, so they compare only between sites with like neighbours, and to about 0.03 electron. In our tests an imbalance of under 0.2 electron followed the gradient poorly.", "At V and W, a coarser mesh of k-points may change the gradient by up to a quarter, or by 0.04 × 10²¹ V/m² where it is small.", "The remaining notes are on the crystal's structure and ground state.", "The magnetic order is undecided, since the lowest states are too close to rank with confidence. Only some starts reach its moments, and DFT often gives such a metal moments that the real one lacks, so this one's may not be real."]}, "run_times": {"this_property": ["r²SCAN single point with electric field gradients, 2 runs (10 atoms, spin-polarised): 55 s (1,500 k-points) and 1.9 min (3,087 k-points) on 16 vCPUs (AMD EPYC).", "r²SCAN single point (10 atoms, 750 k-points, spin-polarised): 33 s on 16 vCPUs (AMD EPYC).", "Together these used 53 vCPU-minutes."]}}